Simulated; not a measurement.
{"formula": "Be2C", "space_group": "Fm-3m", "property": "relaxed structure and ground state", "method": {"name": "r²SCAN+rVV10", "program": "dft", "in_general": "The crystal is relaxed with density functional theory in a plane-wave PAW code, using r²SCAN+rVV10, with spin. That is r²SCAN, a meta-GGA functional, with the nonlocal rVV10 term for dispersion forces. DFT starts from a learned potential's guess (PET-MAD or PET-OMat) where that lies near the starting structure, and from the starting structure too where the guess goes far. A few collinear magnetic orders are tried wherever a moment survives, and the relaxation keeps the starting symmetry unless such an order lowers it. All this is at 0 K, for perfectly ordered crystals, without zero-point energy, spin–orbit coupling or a Hubbard U."}, "values": {"volume_Å3_per_atom": 6.71, "density_g_per_cm3": 2.48, "formation_energy_eV_per_atom": -0.297, "cohesive_energy_eV_per_atom": 5.46, "band_gap_eV": 1.5, "least_direct_gap_eV": 4.64, "magnetic_order": "none"}, "structure": {"cell": {"a": 4.318}, "sites": [["Be", "8c", 0.25, 0.25, 0.25], ["C", "4a", 0, 0, 0]], "relaxed_in": "r²SCAN+rVV10", "starting_structure": "a measured one from the Crystallography Open Database", "before_relaxation": {"space_group": "Fm-3m", "cell": {"a": 4.33}, "sites": [["Be", "8c", 0.25, 0.25, 0.25], ["C", "4a", 0, 0, 0]]}}, "measured": ["Measured at an unlisted temperature: a = 4.330 Å (Wyckoff, Crystal Structures, volume 1, 1963; COD 9009053). The relaxed volume is 0.8% smaller."], "notes_on_the_results": {"notes": ["Relaxed Be₂C: space group Fm-3m, 3 atoms in the primitive cell, 6.71 Å³ per atom, 2.48 g/cm³", "Neighbours: Be has 4 C at 1.87 Å [BeC₄ tetrahedron]. C has 8 Be at 1.87 Å [CBe₈ cube]. The shortest Be–Be distance is 2.16 Å.", "Formation energy: −0.297 eV per atom, from hcp Be (space group P6_3/mmc) and graphite (space group P6_3/mmc).", "Cohesive energy: 5.46 eV per atom, from free atoms. The elements' own are Be 3.89, C 7.71.", "Magnetism: no moments survive from a start with parallel spins.", "Band gap (r²SCAN+rVV10): 1.50 eV, indirect, from Γ to X. The least direct gap is 4.64 eV, at Γ."]}, "run_times": {"this_calculation": ["r²SCAN+rVV10 single point, 2 runs (3 atoms): 1 s (12×12×12 k-mesh) and 2 s (432 k-points, spin-polarised) on 4 vCPUs (AMD EPYC).", "r²SCAN+rVV10 relaxation (3 atoms, 432 k-points, 4 steps): 4 s on 4 vCPUs (Intel Xeon).", "r²SCAN+rVV10 single point with band energies, 4 runs (3 atoms, 432 k-points): from 1 s (bands at 108 k-points) to 1 s (bands at 11 k-points) on 4 vCPUs (AMD EPYC), summing to 4 s.", "Together these used 44 vCPU-seconds."]}}